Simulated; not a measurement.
{"material": "YGa₆ on ZnO(0001)", "family": "contacts to zinc oxide and gallium oxide", "design": {"semiconductor": "ZnO", "face": "(0001)", "contact": "YGa6"}, "name": "YGa₆ on ZnO(0001)", "semiconductor": "ZnO", "semiconductor_face": "(0001)", "contact": "YGa6", "contact_structure": "relaxed from COD 1523759", "contact_space_group": "P4/nbm", "spin": "none, so any magnetic order is left out", "terminating_element": null, "segregated_element": null, "method": "Periodic cells of alternating semiconductor and contact, each with two interfaces and its own orientation of the contact, which takes the strain. The learned potential PET-MAD chose each cell's endings and arrangement. Our DFT code then relaxed all but the semiconductor's middle in r²SCAN (PAW, 480 eV). A barrier joins r²SCAN's Fermi level to the bulk's HSE06 band edges through the electrostatic potential in that middle, with spin–orbit coupling in the valence edge. It is the named face's, and the interface energy is the mean of that face's and the opposite one's. The interface energy is against the bulk semiconductor and the strained contact, whose strain energy is the learned potential's, at the chemical potentials given, which are in the middle of any range that is left free, and against the pure element for any added atoms. That with no reservoir has each cell at the potentials that favour it least, of those that the two crystals allow. A relaxation has settled once its forces are under 0.12 eV/Å and the next step promises under 0.03 eV, or once they are under 0.35 eV/Å and two steps have gained under 0.03 eV.", "check_against_measurements": {"summary": "This method failed its comparison with measurements on such contacts. Against published electron barriers of 28 contacts on ZnO and β-Ga₂O₃, it was 0.57 eV off (root mean square), and 0.28 eV too low on average. The difference between two contacts was 0.75 eV off, which is worse than the 0.25 eV of predicting none, as it makes barriers vary with the metal far more than measured ones do. Compounds and interface energies are unchecked. That comparison came before the search was made to favour stoichiometric faces, and a rerun of most of its cases was still worse than predicting none. The calculated gaps of ZnO and β-Ga₂O₃ are only 2.50 and 4.19 eV, against a measured 3.35 (as quoted in Allen's thesis, University of Canterbury, 2008) and 4.88 (as quoted by Mock et al., Physical Review B 96, 245205, 2017), so hole barriers are probably too low. So these values are this method's, and aren't known to be a real contact's.", "properties": {}}, "notes": ["on this polar face the barrier is rough, as the potential's slope in the semiconductor's middle is followed in a straight line to the face", "every interface is clean and at 0 K; the search lets the outer 3 to 4 Å of each crystal mix, which for a reactive metal can take up most or all of the contact, as that may be only 11 Å thick", "the search is short and can miss the lowest arrangement, and the barriers have no image lowering or band bending", "the k-mesh is shifted to leave out the zone's centre, so states at a band's very edge aren't sampled; a negative barrier means that the Fermi level lies in the band, and its size is rough", "VASP supplied the band edges' small steps from the k-mesh to the true extrema, and the spin–orbit shift", "in choosing the cells, any more or less O than a stoichiometric face has was priced at whichever end of the semiconductor's range of chemical potentials favours it least", "the search could add or remove outer atoms, so the element that meets the contact needn't be the one that usually ends this face"], "caution": "Some of these results are doubtful; see the notes after them.", "electron_barrier_eV": -0.19, "hole_barrier_eV": 2.69, "hse06_band_gap_eV": 2.5, "interface_energy_J_per_m2": -0.17, "interface_energy_with_no_reservoir_J_per_m2": 0.97, "values_are": "means over the cells", "cells_without_a_result": 0, "barrier_standard_error_eV": 0.27, "barrier_standard_error_is": "from the 0.27 eV by which such a contact's cells usually scatter", "chemical_potentials_against_the_elements_eV": {"Zn": -1.64, "O": -1.64, "Y": -1.23, "Ga": -0.2}, "cells": [{"contact_face": "(101)", "contact_strains_percent": [1.6, -5.4], "area_angstrom2": 54.5, "formula": "Ga36O54Y11Zn53", "electron_barrier_eV": -0.19, "hole_barrier_eV": 2.69, "interface_energy_J_per_m2": -0.17, "rough_electron_barrier_at_the_opposite_face_eV": -0.48, "depth_of_the_deepest_atom_whose_bonding_differs_from_the_bulks_angstrom": 5.3, "k_mesh": [6, 4, 1], "largest_force_eV_per_angstrom": 0.099, "relaxation_settled": true, "thickest_mixed_layer_angstrom": 2.9, "contact_atoms": 47, "contact_atoms_over_3.6_angstrom_from_the_semiconductors": 32, "structure_from_the_learned_potential": {"lattice_angstrom": [[0.0, 5.61, 0.0], [-9.716, 0.0, 0.0], [2.101, -2.195, 40.885]], "species": ["Ga", "Ga", "Ga", "Y", "Ga", "Ga", "Ga", "Ga", "Ga", "Ga", "Y", "Y", "Y", "O", "O", "O", "O", "O", "O", "Zn", "Zn", "Zn", "Zn", "Zn", "Zn", "O", "O", "O", "O", "O", "O", "Zn", "Zn", "Zn", "Zn", "Zn", "Zn", "O", "O", "O", "O", "O", "O", "Zn", "Zn", "Zn", "Zn", "Zn", "Zn", "O", "O", "O", "O", "O", "O", "Zn", "Zn", "Zn", "Zn", "Zn", "Zn", "O", "O", "O", "O", "O", "O", "Zn", "Zn", "Zn", "Zn", "Zn", "Zn", "O", "O", "O", "O", "O", "O", "Zn", "Zn", "Zn", "Zn", "Zn", "Zn", "O", "O", "O", "O", "O", "O", "Zn", "Zn", "Zn", "Zn", "Zn", "Zn", "Zn", "Zn", "Zn", "O", "O", "O", "O", "Zn", "Zn", "O", "Zn", "O", "Zn", "Zn", "Zn", "O", "O", "O", "O", "O", "O", "Y", "Zn", "Y", "Y", "Ga", "Zn", "Ga", "Ga", "Ga", "Ga", "Ga", "Y", "Ga", "Ga", "Ga", "Ga", "Ga", "Ga", "Y", "Ga", "Ga", "Ga", "Ga", "Ga", "Ga", "Y", "Ga", "Ga", "Ga", "Ga", "Ga", "Ga", "Y", "Ga", "Ga", "Ga"], "cartesian_positions_angstrom": [[-4.13, 5.201, -16.23], [-6.164, 3.644, -16.289], [-4.061, 2.24, -16.064], [-6.897, 0.848, -15.862], [-9.609, 2.0, -14.784], [-9.717, 4.918, -15.126], [-2.384, 4.862, -14.209], [-2.331, 2.191, -14.041], [-7.63, 3.685, -14.197], [-4.466, 0.737, -13.857], [-4.859, 3.504, -13.164], [-7.766, 0.863, -12.455], [-0.349, 3.699, -12.35], [-9.459, 5.5, -11.122], [-4.892, 2.971, -10.971], [-8.232, 2.624, -10.996], [-6.541, 0.074, -10.818], [-3.212, 0.064, -10.742], [-1.492, 2.867, -10.682], [-3.241, 1.938, -10.316], [-4.847, 4.828, -10.169], [-6.344, 1.962, -10.097], [-7.992, 4.471, -10.101], [-0.049, 1.613, -10.056], [-1.845, 4.674, -9.94], [-3.248, 1.918, -8.282], [-4.868, 4.708, -8.21], [-6.466, 1.893, -8.189], [-8.084, 4.627, -8.19], [0.008, 1.804, -8.15], [-1.608, 4.681, -8.061], [-3.273, 0.078, -7.522], [-4.823, 2.847, -7.525], [-1.636, 2.762, -7.509], [-6.475, 0.007, -7.516], [-8.1, 2.764, -7.481], [-9.679, 5.557, -7.443], [-6.48, 0.006, -5.568], [-8.096, 2.799, -5.546], [-3.247, 0.016, -5.566], [-4.857, 2.815, -5.572], [0.008, -0.009, -5.513], [-1.621, 2.798, -5.558], [-8.082, 4.668, -4.883], [-0.006, 1.87, -4.885], [-4.858, 4.681, -4.898], [-6.466, 1.871, -4.894], [-1.637, 4.671, -4.9], [-3.245, 1.877, -4.889], [-8.097, 4.675, -2.929], [0.0, 1.87, -2.929], [-4.858, 4.675, -2.929], [-6.478, 1.87, -2.929], [-1.619, 4.675, -2.929], [-3.239, 1.87, -2.929], [-6.478, 0.0, -2.296], [-8.097, 2.805, -2.296], [-3.239, 0.0, -2.296], [-4.858, 2.805, -2.296], [0.0, 0.0, -2.296], [-1.619, 2.805, -2.296], [-6.478, 0.0, -0.316], [-8.097, 2.805, -0.316], [-3.239, 0.0, -0.316], [-4.858, 2.805, -0.316], [0.0, 0.0, -0.316], [-1.619, 2.805, -0.316], [-8.097, 4.675, 0.316], [0.0, 1.87, 0.316], [-4.858, 4.675, 0.316], [-6.478, 1.87, 0.316], [-1.619, 4.675, 0.316], [-3.239, 1.87, 0.316], [-8.097, 4.675, 2.296], [0.0, 1.87, 2.296], [-4.858, 4.675, 2.296], [-6.478, 1.87, 2.296], [-1.619, 4.675, 2.296], [-3.239, 1.87, 2.296], [-6.478, 0.0, 2.929], [-8.097, 2.805, 2.929], [-3.239, 0.0, 2.929], [-4.858, 2.805, 2.929], [0.0, 0.0, 2.929], [-1.619, 2.805, 2.929], [-6.479, -0.009, 4.962], [-8.086, 2.799, 4.929], [-3.238, -0.017, 5.0], [-4.85, 2.792, 4.961], [-0.014, -0.008, 4.926], [-1.624, 2.851, 4.904], [-8.105, 4.671, 5.403], [-0.014, 1.884, 5.663], [-4.878, 4.652, 5.582], [-6.467, 1.856, 5.567], [-1.612, 4.687, 5.581], [-3.218, 1.87, 5.37], [-9.693, 0.279, 7.696], [-8.344, 2.687, 7.723], [-1.417, 2.56, 7.71], [-4.907, 4.692, 7.573], [-6.513, 1.922, 7.582], [-1.564, 4.62, 7.86], [-8.173, 4.644, 8.079], [-6.451, 0.086, 8.262], [-3.317, 0.012, 8.168], [0.046, 1.861, 8.942], [-4.961, 2.88, 8.344], [-3.176, 1.968, 8.431], [-1.531, 4.467, 9.971], [-8.149, 4.541, 10.158], [-9.742, 1.668, 10.814], [-6.501, 5.595, 10.286], [-3.273, 5.306, 10.194], [-5.125, 2.821, 10.372], [-9.793, 5.37, 10.988], [-1.495, 2.946, 11.247], [-8.347, 2.97, 11.345], [-3.251, 1.773, 10.853], [-4.919, 4.622, 11.237], [-6.604, 1.732, 11.614], [-0.115, 3.999, 12.757], [-4.282, 5.772, 13.446], [-4.647, 3.106, 13.698], [-7.503, 5.7, 14.03], [-2.008, 1.495, 14.3], [-7.288, 2.93, 14.348], [-0.014, 5.666, 15.355], [-9.633, 2.76, 15.472], [-2.67, 4.31, 15.895], [-5.554, -0.016, 15.771], [-3.549, 1.494, 16.448], [-5.54, 3.04, 16.244], [0.35, 4.285, 17.489], [-7.655, 1.298, 16.586], [-6.892, 4.151, 18.044], [-0.883, 1.453, 18.147], [-3.708, 5.697, 18.662], [-1.634, 4.263, 18.901], [-3.686, 2.803, 18.719], [-7.768, 1.453, 19.164], [-5.737, 2.743, 20.081], [-5.779, 0.064, 19.997], [-8.626, 4.267, 20.57], [-1.782, 0.059, 20.99], [0.368, 1.481, 21.152], [-1.771, 2.855, 21.006], [-5.88, 4.267, 22.094], [-3.791, 2.837, 22.404], [-3.803, 5.709, 22.384], [-6.733, 1.475, 22.892], [-0.068, 5.584, 23.245], [-7.649, 4.353, 23.779], [0.137, 2.667, 23.5]]}, "structure_relaxed_in_r2scan": {"lattice_angstrom": [[0.0, 5.61, 0.0], [-9.716, 0.0, 0.0], [1.406, -2.363, 40.797]], "species": ["Ga", "Ga", "Ga", "Y", "Ga", "Ga", "Ga", "Ga", "Ga", "Ga", "Y", "Y", "Y", "O", "O", "O", "O", "O", "O", "Zn", "Zn", "Zn", "Zn", "Zn", "Zn", "O", "O", "O", "O", "O", "O", "Zn", "Zn", "Zn", "Zn", "Zn", "Zn", "O", "O", "O", "O", "O", "O", "Zn", "Zn", "Zn", "Zn", "Zn", "Zn", "O", "O", "O", "O", "O", "O", "Zn", "Zn", "Zn", "Zn", "Zn", "Zn", "O", "O", "O", "O", "O", "O", "Zn", "Zn", "Zn", "Zn", "Zn", "Zn", "O", "O", "O", "O", "O", "O", "Zn", "Zn", "Zn", "Zn", "Zn", "Zn", "O", "O", "O", "O", "O", "O", "Zn", "Zn", "Zn", "Zn", "Zn", "Zn", "Zn", "Zn", "Zn", "O", "O", "O", "O", "Zn", "Zn", "O", "Zn", "O", "Zn", "Zn", "Zn", "O", "O", "O", "O", "O", "O", "Y", "Zn", "Y", "Y", "Ga", "Zn", "Ga", "Ga", "Ga", "Ga", "Ga", "Y", "Ga", "Ga", "Ga", "Ga", "Ga", "Ga", "Y", "Ga", "Ga", "Ga", "Ga", "Ga", "Ga", "Y", "Ga", "Ga", "Ga", "Ga", "Ga", "Ga", "Y", "Ga", "Ga", "Ga"], "cartesian_positions_angstrom": [[-3.993, 5.285, -16.299], [-5.995, 3.705, -16.257], [-3.956, 2.263, -16.134], [-6.756, 0.897, -15.832], [-9.513, 2.159, -14.894], [-9.498, 5.134, -14.977], [-2.23, 4.939, -14.366], [-2.221, 2.328, -14.211], [-7.522, 3.675, -14.193], [-4.355, 0.83, -13.944], [-4.729, 3.619, -13.082], [-7.793, 0.859, -12.476], [-0.316, 3.701, -12.356], [-9.469, 5.491, -11.116], [-4.866, 2.979, -10.948], [-8.248, 2.619, -10.993], [-6.526, 0.099, -10.835], [-3.255, 0.044, -10.76], [-1.507, 2.874, -10.702], [-3.233, 1.919, -10.318], [-4.876, 4.834, -10.118], [-6.37, 1.987, -10.116], [-7.987, 4.493, -10.111], [-0.058, 1.632, -10.057], [-1.835, 4.693, -9.983], [-3.255, 1.91, -8.271], [-4.875, 4.705, -8.165], [-6.463, 1.889, -8.191], [-8.088, 4.625, -8.189], [-0.003, 1.802, -8.139], [-1.628, 4.68, -8.081], [-3.268, 0.073, -7.521], [-4.832, 2.834, -7.525], [-1.64, 2.77, -7.526], [-6.494, 0.013, -7.516], [-8.104, 2.762, -7.497], [-9.692, 5.551, -7.463], [-6.484, 0.005, -5.552], [-8.099, 2.796, -5.54], [-3.248, 0.013, -5.552], [-4.858, 2.811, -5.556], [0.003, -0.014, -5.512], [-1.624, 2.797, -5.554], [-8.089, 4.665, -4.893], [-0.008, 1.866, -4.9], [-4.862, 4.68, -4.906], [-6.471, 1.872, -4.901], [-1.636, 4.668, -4.908], [-3.244, 1.876, -4.896], [-8.097, 4.675, -2.929], [0.0, 1.87, -2.929], [-4.858, 4.675, -2.929], [-6.478, 1.87, -2.929], [-1.619, 4.675, -2.929], [-3.239, 1.87, -2.929], [-6.478, 0.0, -2.296], [-8.097, 2.805, -2.296], [-3.239, 0.0, -2.296], [-4.858, 2.805, -2.296], [0.0, 0.0, -2.296], [-1.619, 2.805, -2.296], [-6.478, 0.0, -0.316], [-8.097, 2.805, -0.316], [-3.239, 0.0, -0.316], [-4.858, 2.805, -0.316], [0.0, 0.0, -0.316], [-1.619, 2.805, -0.316], [-8.097, 4.675, 0.316], [0.0, 1.87, 0.316], [-4.858, 4.675, 0.316], [-6.478, 1.87, 0.316], [-1.619, 4.675, 0.316], [-3.239, 1.87, 0.316], [-8.097, 4.675, 2.296], [0.0, 1.87, 2.296], [-4.858, 4.675, 2.296], [-6.478, 1.87, 2.296], [-1.619, 4.675, 2.296], [-3.239, 1.87, 2.296], [-6.478, 0.0, 2.929], [-8.097, 2.805, 2.929], [-3.239, 0.0, 2.929], [-4.858, 2.805, 2.929], [0.0, 0.0, 2.929], [-1.619, 2.805, 2.929], [-6.47, 0.05, 4.956], [-7.983, 2.863, 4.883], [-3.251, -0.02, 4.9], [-4.764, 2.786, 4.934], [-0.028, -0.037, 4.893], [-1.57, 2.77, 4.894], [-8.092, 4.722, 5.421], [0.077, 1.882, 5.584], [-4.86, 4.65, 5.556], [-6.383, 1.924, 5.622], [-1.663, 4.628, 5.532], [-3.173, 1.82, 5.736], [-9.787, 0.337, 7.601], [-8.431, 2.691, 7.64], [-1.996, 2.626, 7.808], [-4.973, 4.853, 7.535], [-6.467, 2.102, 7.652], [-1.66, 4.747, 7.596], [-8.245, 4.679, 7.967], [-6.533, 0.216, 8.188], [-3.339, 0.352, 7.881], [-0.305, 2.023, 8.716], [-5.0, 3.139, 8.531], [-3.16, 3.099, 9.3], [-1.999, 4.572, 9.947], [-8.401, 4.642, 9.978], [-10.07, 1.782, 10.593], [-6.801, 5.774, 10.191], [-3.498, 5.855, 9.936], [-5.441, 3.068, 10.616], [-10.097, 5.443, 10.784], [-1.619, 2.962, 11.545], [-8.584, 3.054, 11.138], [-3.507, 2.028, 11.169], [-5.1, 4.968, 11.028], [-6.902, 1.836, 11.608], [-0.197, 4.122, 12.629], [-4.582, 5.61, 13.41], [-5.029, 2.536, 14.103], [-7.78, 5.755, 14.072], [-2.338, 1.401, 14.549], [-7.587, 2.96, 14.432], [-0.31, 5.593, 15.338], [-9.971, 2.738, 15.398], [-2.995, 4.208, 15.936], [-5.855, -0.103, 15.677], [-4.005, 1.396, 16.564], [-5.933, 3.078, 16.444], [-0.153, 4.218, 17.459], [-8.044, 1.249, 16.582], [-7.537, 3.673, 18.213], [-1.356, 1.355, 18.094], [-4.165, 5.638, 18.729], [-2.159, 4.138, 18.887], [-4.213, 2.738, 18.741], [-8.245, 1.23, 19.217], [-6.18, 2.467, 20.183], [-6.31, -0.198, 19.889], [-9.143, 4.125, 20.621], [-2.362, -0.015, 20.935], [-0.242, 1.328, 21.101], [-2.273, 2.849, 21.053], [-6.388, 4.163, 22.048], [-4.357, 2.678, 22.34], [-4.357, 5.595, 22.344], [-7.271, 1.335, 22.925], [-0.522, 5.55, 23.264], [-8.214, 4.162, 23.677], [-0.41, 2.597, 23.355]]}}], "notes_on_the_results": {"notes": ["in cell 1 one or more of the contact's atoms have at least four O neighbours, as in their oxide, which the mixed layer's thickness can miss; the barrier is that of this reacted interface", "at electron barriers under 0.37 eV the Fermi level is inside r²SCAN's own conduction band, whose electrons may hold the barrier up", "in its cell the two crystals have mixed, so the interface isn't abrupt: the barrier there is that of the mixed layer found, and not of the contact's own crystal and face, and the interface energy includes the heat of that reaction, as far as this thin cell and short search let it go", "the search could add or remove atoms at the chemical potentials given, as if from a reservoir, and the interface energy includes what that gained; had the two crystals been their only source, with pure elements left over, the same cells would give 0.97 J/m², or less if those elements reacted in turn"]}, "run_times": ["structure search with the learned potential PET-MAD (154 atoms): 590 s on 16 vCPUs (AMD EPYC).", "r²SCAN relaxation in our DFT code (154 atoms): 1,102 s on 16 vCPUs (Intel Xeon).", "r²SCAN single point in our DFT code (154 atoms): 2,044 s on 16 vCPUs (Intel Xeon)."]}